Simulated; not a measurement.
{"formula": "RbSn4S8", "space_group": "C2/m", "property": "optical response and colour of a metal", "method": {"name": "r²SCAN+rVV10", "program": "dft", "known_error": "In our tests on 21 metals, its reflectance near 633 nm missed the measured one by 4 percentage points in the median, but by 19 to 28 in copper, TiN and AuAl₂, and in an earlier test by 38 in VN."}, "notes": ["The spectrum is that of independent particles, without local fields or spin–orbit coupling. The free electrons' damping isn't calculated, but taken as 0.1 eV. The transitions between bands are smeared by 0.1 eV, and their lifetimes, which would smooth peaks and dips, are left out.", "A reflectance is a flat surface's at normal incidence, and the colour is that of its mirror reflection in daylight. They and ε are means over polarisations. The film is free-standing and has that mean ε, and the sunlight is AM1.5G. The sphere is far smaller than the wavelength, and a value for a range is a mean over photon energy.", "The lowest plasmon is taken as the first energy at which ε₁ rises through zero with an ε₂ under 2, or under 5 if that zero is sharp. The strongest peak of energy loss can lie far higher."], "structure": {"cell": {"a": 12.807, "b": 7.386, "c": 10.338, "beta": 127.7}, "sites": [["Rb", "2a", 0, 0, 0], ["Sn", "4h", 0, 0.2526, 0.5], ["Sn", "4i", 0.2538, 0, 0.506], ["S", "4i", -0.0032, 0, 0.3235], ["S", "4i", 0.4923, 0, 0.3168], ["S", "8j", 0.2443, 0.2481, 0.3195]], "relaxed_in": "r²SCAN+rVV10", "starting_structure": "a calculated one from the Alexandria database"}, "values": {"unscreened_plasma_energy_of_free_electrons_eV": 2.23, "least_unscreened_plasma_energy_over_polarisations_eV": 0.13, "polarisation_of_plasmon_and_onset": "in the direction in which the crystal conducts best", "lowest_plasmon_eV": 1.13, "interband_onset_eV": 2.87, "width_of_clear_window_above_plasmon_eV": 1.74, "reflectance_percent": {"450 nm": 21, "550 nm": 17, "633 nm": 15, "650 nm": 14}, "permittivity_at_633_nm": {"ε1": 5.0, "ε2": 0.07}, "interband_ε2": {"0.5 eV": 0.0, "0.75 eV": 0.01, "1 eV": 0.01, "1.25 eV": 0.0, "1.5 eV": 0.0, "2 eV": 0.0, "3 eV": 1.1, "5 eV": 6.7}, "colour_CIELAB": {"L*": 48, "a*": -1, "b*": -8, "C*": 8}, "sunlight_absorbed_by_an_opaque_piece_percent": 78, "daylight_through_a_10_nm_film_percent": 92, "width_of_hyperbolic_range_eV": 0.77, "absorption_of_a_small_sphere_in_water_um2_per_um3": {"400 to 700 nm": 0.88, "700 to 1350 nm": 4.6}, "mean_interband_ε2_from_800_to_2500_nm": 0.01}, "ground_state": {"method": "r²SCAN+rVV10", "program": "dft", "energy_above_hull_meV_per_atom": 24, "magnetic_order": "none"}, "notes_on_the_results": {"notes": ["The free electrons' plasma energy is 2.23 eV (2.7 along a, 2.7 along b and 0.1 perpendicular to the ab plane). The plasmon is given for light polarised in the direction in which the crystal conducts best. With the transitions between bands, the lowest plasmon lies at 1.13 eV, where that polarisation's ε₁ rises through zero and ε₂, with the free electrons' part, is 0.52.", "Up to 8 eV, the mean ε₂ of the transitions between bands has local peaks of 9.7 at 4.4 eV, 9.4 at 5.6 eV and 9.2 at 7.1 eV. For light polarised in the direction in which the crystal conducts best, the ε₂ of the transitions between bands first reaches 1 at 2.87 eV. It stays under 1 from the plasmon up to 2.87 eV, which is a clear window of 1.74 eV.", "At 633 nm, depending on the polarisation, the reflectance runs from 13 to 17%, a contrast of 4 points.", "Between 0.5 and 5 eV, a small sphere of it in water absorbs with its most prominent peak at 0.90 eV, where its cross-section for each volume is 62 μm² per μm³ and ε is −3.4 + 1.0i for the polarisation that absorbs most. The sphere's plasmon needs ε₁ near −3.5 and a small ε₂.", "From 0.3 eV, the lowest energy that is looked at, to 1.07 eV the crystal is hyperbolic: ε₁ is negative for one polarisation and positive for another, and in both larger in size than ε₂. The loss matters least at 0.65 eV, where ε is −12 + 2.6i along b and 5.2 + 0.01i perpendicular to the ab plane. Its upper end is set by the negative ε₁, and just beyond it ε is −0.54 + 0.60i along a.", "The remaining notes are on the crystal's structure and ground state.", "The ground state's Fermi level lies about 0.4 eV above a gap of about 1.8 eV, with 1 electron between them for every 13 atoms."]}, "run_times": {"this_property": ["r²SCAN+rVV10 single point with independent-particle optics (13 atoms, 180 k-points, 164 bands, k·p interpolation between the k-points): 44 s on 16 vCPUs (AMD EPYC)."]}}